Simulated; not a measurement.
{"formula": "Ta3AlC2", "space_group": "P6_3/mmc", "property": "phonon spectrum", "method": {"name": "harmonic phonons by finite displacements in r²SCAN", "program": "The DFT code for the forces and phonopy 4.13 for the interpolation, with our own scripts for the force constants and sums", "known_error": "In our tests on crystals that r²SCAN makes metals without moments, the entropy at 298 K was typically 2% from the measured one and at worst 13% too low (13 crystals), the highest optical frequency at Γ, without any longitudinal shift, typically 4% and at worst 14% (14), and the zone's boundary wasn't tested."}, "notes": ["The force constants are from frozen waves at 8 distinct wavevectors, on a superlattice that is at least 12 Å across.", "The electrons are smeared by 0.15 eV, which weakens any anomaly that comes from the Fermi surface.", "The sums over the modes are given whether or not the crystal survives to each temperature, and leave out anharmonicity, thermal expansion and the electrons' part.", "The k-points can move a metal's low modes far: in our tests a denser mesh raised one by half in one metal, and made a large imaginary one real in another.", "An instability that the Fermi surface causes between the calculated wavevectors could be missed, as could a weak one to a uniform strain.", "The Debye temperature is that of a Debye spectrum with the same mean frequency, and can lie far from the usual one, which rests on the sound waves.", "The dispersion's lines are in the reciprocal axes of the conventional cell, and run from Γ up to the wave that doubles the primitive cell. A point with * is interpolated, which is least sure for the lowest branches, and can make a real mode imaginary.", "The values leave out spin–orbit coupling."], "caution": "Some of these results are doubtful; see the notes after them.", "structure": {"cell": {"a": 3.087, "c": 19.203}, "sites": [["Ta", "2a", 0, 0, 0], ["Ta", "4f", "1/3", "2/3", 0.1342], ["Al", "2b", 0, 0, 0.25], ["C", "4f", "1/3", "2/3", 0.5682]], "relaxed_in": "r²SCAN", "starting_structure": "a measured one from the Crystallography Open Database"}, "values": {"has_imaginary_modes": false, "highest_frequency_cm-1": 703, "optical_frequencies_at_gamma_cm-1": [50, 50, 76, 87, 87, 110, 110, 117, 117, 124, 124, 131, 163, 184, 188, 188, 190, 190, 201, 344, 354, 593, 593, 593, 593, 639, 642, 648, 648, 649, 649, 696, 697], "frequencies_at_zone_boundary_cm-1": {"A": [32, 32, 32, 32, 48, 48, 98, 98, 98, 98, 122, 122, 122, 122, 149, 149, 189, 189, 189, 189, 195, 195, 351, 351, 593, 593, 593, 593, 640, 640, 648, 648, 648, 648, 696, 696], "M": [121, 124, 137, 142, 144, 148, 149, 153, 154, 156, 165, 171, 187, 187, 190, 191, 192, 194, 229, 230, 283, 284, 350, 351, 612, 613, 642, 644, 645, 645, 666, 667, 668, 668, 703, 703], "L": [123, 123, 138, 138, 148, 148, 149, 149, 156, 156, 168, 168, 187, 187, 192, 192, 192, 192, 229, 229, 284, 284, 351, 351, 613, 613, 643, 643, 645, 645, 667, 667, 668, 668, 703, 703]}, "dispersion_cm-1": {"(ζ, 0, 0)": {"ζ = 0": [0, 0, 0, 50, 50, 76, 87, 87, 110, 110, 117, 117, 124, 124, 131, 163, 184, 188, 188, 190, 190, 201, 344, 354, 593, 593, 593, 593, 639, 642, 648, 648, 649, 649, 695, 697], "ζ = 1/4": [94, 103, 104, 114, 115, 126, 134, 137, 139, 142, 142, 151, 155, 157, 170, 173, 179, 184, 191, 192, 250, 252, 350, 351, 600, 601, 633, 633, 643, 643, 659, 660, 666, 667, 687, 687], "ζ = 1/2": [121, 124, 137, 142, 144, 148, 149, 153, 154, 156, 165, 171, 187, 187, 190, 191, 192, 194, 229, 230, 283, 284, 350, 351, 612, 613, 642, 644, 645, 645, 666, 667, 668, 668, 703, 703]}, "(ζ, ζ, 0)": {"ζ = 0": [0, 0, 0, 50, 50, 76, 87, 87, 110, 110, 117, 117, 124, 124, 131, 163, 184, 188, 188, 190, 190, 201, 344, 354, 593, 593, 593, 593, 639, 642, 648, 648, 649, 649, 695, 697], "ζ = 1/3*": [109, 111, 135, 135, 166, 166, 166, 171, 171, 176, 178, 178, 185, 185, 198, 198, 202, 202, 249, 249, 253, 253, 346, 348, 634, 634, 636, 636, 645, 646, 688, 688, 689, 689, 691, 693], "ζ = 1/2": [121, 124, 137, 142, 144, 148, 149, 153, 154, 156, 165, 171, 187, 187, 190, 191, 192, 194, 229, 230, 283, 284, 350, 351, 612, 613, 642, 644, 645, 645, 666, 667, 668, 668, 703, 703]}, "(0, 0, ζ)": {"ζ = 0": [0, 0, 0, 50, 50, 76, 87, 87, 110, 110, 117, 117, 124, 124, 131, 163, 184, 188, 188, 190, 190, 201, 344, 354, 593, 593, 593, 593, 639, 642, 648, 648, 649, 649, 695, 697], "ζ = 1/4*": [17, 17, 25, 45, 45, 67, 91, 91, 106, 106, 119, 119, 123, 123, 137, 159, 188, 188, 188, 190, 190, 200, 346, 353, 593, 593, 593, 593, 639, 641, 648, 648, 649, 649, 695, 696], "ζ = 1/2": [32, 32, 32, 32, 48, 48, 98, 98, 98, 98, 122, 122, 122, 122, 149, 149, 189, 189, 189, 189, 195, 195, 351, 351, 593, 593, 593, 593, 640, 640, 648, 648, 648, 648, 696, 696]}}, "density_of_states": {"bin_width_cm-1": 40, "percent_of_modes": [0, 1, 7, 21, 20, 7, 4, 0, 6, 0, 0, 0, 0, 0, 1, 10, 15, 7]}, "mean_frequency_cm-1": 339, "mean_frequency_by_element_cm-1": {"Ta": 160, "Al": 260, "C": 646}, "debye_temperature_of_the_mean_frequency_K": 650, "widest_gap_cm-1": 239, "branch_groups": [{"branches": 22, "range_cm-1": [0, 284], "kinetic_energy_percent": {"Ta": 81, "Al": 19}}, {"branches": 2, "range_cm-1": [344, 354], "kinetic_energy_percent": {"Al": 96}}, {"branches": 12, "range_cm-1": [593, 703], "kinetic_energy_percent": {"C": 99}}], "zero_point_energy_meV_per_atom": 63.0, "vibrational_free_energy_meV_per_atom": {"50 K": 63, "100 K": 61, "200 K": 50, "298 K": 31, "600 K": -64, "1000 K": -244}, "vibrational_entropy_J_per_K_mol_atoms": {"50 K": 1.3, "100 K": 5.9, "200 K": 15.0, "298 K": 22.0, "600 K": 37.1, "1000 K": 49.2}, "isochoric_heat_capacity_J_per_K_mol_atoms": {"50 K": 3.6, "100 K": 10.0, "200 K": 16.0, "298 K": 19.4, "600 K": 23.1, "1000 K": 24.2}, "isochoric_specific_heat_at_298_K_J_per_g_K": 0.196, "mean_on_site_force_constant_N_per_m": {"Ta": 311, "Al": 116, "C": 299}, "rms_displacement_along_one_axis_at_298_K_Å": {"Ta": 0.047, "Al": 0.077, "C": 0.056}, "rms_displacement_along_one_axis_at_0_K_Å": {"Ta": 0.025, "Al": 0.051, "C": 0.048}, "rms_displacement_by_axis_at_298_K_Å": {"Ta": {"c": 0.049, "perpendicular to c": 0.046}, "Al": {"c": 0.057, "perpendicular to c": 0.085}, "C": {"c": 0.058, "perpendicular to c": 0.056}}}, "ground_state": {"method": "r²SCAN", "program": "dft", "energy_above_hull_meV_per_atom": 0, "magnetic_order": "none"}, "notes_on_the_results": {"notes": ["The zone's boundary is listed only where a wave doubles the cell. The softest mode there has 93% of its kinetic energy on Ta, and moves the atoms mostly perpendicular to c.", "It's calculated as a metal, without LO–TO splitting, so if the real crystal has a gap, the top of each band of modes may be too low."]}, "run_times": {"this_property": ["r²SCAN single point (12 atoms, 768 k-points): 26 s on 4 vCPUs (Intel Xeon).", "r²SCAN single point, 47 runs: from 16 s (12 atoms, 768 k-points) to 7.5 min (48 atoms, 192 k-points) on 16 vCPUs, summing to 85 min.", "phonopy, phonon spectrum and thermal properties from given force constants (12 atoms): 2 s on 4 vCPUs (Intel Xeon).", "phonopy, phonon density of states from given force constants (12 atoms): 2 s on 4 vCPUs (Intel Xeon).", "phonopy, phonon dispersion from given force constants (12 atoms): 1 s on 4 vCPUs (Intel Xeon).", "Together these used 23 vCPU-hours."]}}